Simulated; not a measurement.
{"formula": "C24H16Cl2CuN2O4", "space_group": "P-1", "property": "magnetic ground state among collinear orders", "method": {"name": "r²SCAN+rVV10", "program": "dft", "known_error": "On insulators without a U in our tests, it told rightly whether a magnet has a net moment or is an antiferromagnet in 124 of 135, missed measured ordered moments by 0.4 μB on average, and gave an order to 9 of 22 that really have none. Its competing phases and elements may have used one too. Put on one zero, their energies agreed within 0.13 meV per atom in nine of ten, but about one magnetic run in fifty ended in another state."}, "notes": ["The moments are spins alone, and a site's is that within a sphere whose radius is about 0.4 of its atom's shortest bond.", "A label such as O2 counts that element's sites, in the structure's order.", "r²SCAN binds monovalent Cu in oxides too weakly against divalent Cu and the metal, by about 0.1 eV for each Cu atom in our test against measurement. So it makes Cu₂O unstable against CuO and Cu, though the real one is stable.", "Without a U, the gap in r²SCAN+rVV10 of a compound with moments on an open d shell can be several times too narrow."], "caution": "Some of these results are doubtful; see the notes after them.", "values": {"magnetic_order": "ferromagnetic", "kind_of_order_is_decided_in_this_method": false, "net_moment_μB_per_formula_unit": 1.0, "magnetisation_T": 0.023, "site_moments_μB": {"N": 0.05, "Cu": 0.64, "O2": 0.07}, "list_of_orders": [{"order": "spins opposed in all of the Cu–Cu pairs at 5.20 Å, none at 9.00 Å and all at 11.85 Å", "energy_meV_per_magnetic_atom": -0.3}, {"order": "spins opposed in all of the Cu–Cu pairs at 5.20 Å, none at 9.00 Å and none at 11.85 Å", "energy_meV_per_magnetic_atom": -0.3}, {"order": "spins opposed in none of the Cu–Cu pairs at 5.20 Å, all at 9.00 Å and none at 11.85 Å", "energy_meV_per_magnetic_atom": -0.3}, {"order": "spins opposed in none of the Cu–Cu pairs at 5.20 Å, all at 9.00 Å and all at 11.85 Å", "energy_meV_per_magnetic_atom": -0.3}, {"order": "parallel spins", "energy_meV_per_magnetic_atom": 0}]}, "structure": {"cell": {"a": 5.196, "b": 8.997, "c": 11.847, "alpha": 108.26, "beta": 87.58, "gamma": 100.14}, "sites": [["N", "2i", 0.2009, 0.8224, 0.9931], ["H", "2i", 0.0428, 0.3384, 0.1384], ["H", "2i", -0.0237, 0.0804, 0.4497], ["H", "2i", 0.1583, 0.432, 0.8563], ["H", "2i", 0.1569, 0.5881, 0.5517], ["H", "2i", 0.2474, 0.191, 0.636], ["H", "2i", 0.3127, 0.2471, 0.8667], ["H", "2i", 0.4246, 0.7073, 0.7368], ["H", "2i", 0.4732, 0.964, 0.1225], ["Cu", "1a", 0, 0, 0], ["C", "2i", 0.1208, 0.6749, 0.9196], ["C", "2i", 0.1024, 0.0982, 0.2338], ["C", "2i", 0.1679, 0.1512, 0.4508], ["C", "2i", 0.2353, 0.547, 0.9182], ["C", "2i", 0.2608, 0.1774, 0.3454], ["C", "2i", 0.3457, 0.6616, 0.5517], ["C", "2i", 0.3167, 0.2147, 0.5547], ["C", "2i", 0.4048, 0.8444, 0.0658], ["C", "2i", 0.441, 0.6923, 0.4485], ["C", "2i", 0.4407, 0.5673, 0.9971], ["C", "2i", 0.4736, 0.2782, 0.9293], ["C", "2i", 0.4959, 0.7281, 0.6549], ["O", "2i", 0.1007, -0.0017, 0.7682], ["O", "2i", 0.1964, 0.1339, 0.1409], ["Cl", "2i", 0.2524, 0.6107, 0.3187]], "relaxed_in": "r²SCAN+rVV10", "starting_structure": "a measured one from the Crystallography Open Database"}, "ground_state": {"method": "r²SCAN+rVV10", "program": "dft", "energy_above_hull_meV_per_atom": 274}, "notes_on_the_results": {"notes": ["By their coarse meshes of k-points, the list's energies can be several meV off.", "The lowest orders that were compared lie within 1 meV per magnetic atom of each other, so in this method the crystal would order only below about 10 K, if at all, unless other pairs of spins couple more strongly.", "Its volume ends 6% smaller than in the measured structure from which it began. The calculation leaves out thermal and zero-point expansion.", "The magnetic order is undecided, since the lowest states are too close to rank with confidence. One of them has opposed spins and no net moment, and the values are for another.", "No state is clearly lower than this one, of those found from 13 collinear starts. The list's distances and energies, per Cu, are from rougher runs with fewer k-points, on the structure relaxed from parallel spins. With the full k-points, and relaxed only where that promised a gain, the best other state lies 0.3 meV per Cu lower. That is so slight that parallel spins are shown by convention. The list leaves out further states, from −0.1 up."]}}